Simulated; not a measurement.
{"formula": "LaCo6Si4", "space_group": "P-6m2", "property": "magnetocrystalline anisotropy and orbital moments", "method": {"name": "r²SCAN with spin–orbit coupling, in the projected form, by second variation, summed by tetrahedra, without the spins' canting", "program": "dft", "known_error": "On 20 ferromagnetic metals in our tests, given their measured structures and orders, it had the measured easy direction for 16 and the anisotropy constant within a factor of two for 10, but another order can reverse its sign. r²SCAN has no unique form for spins that can tilt. On 60 random magnets with small cells, in the DFT code but with smearing, older PAW data and coarser k-meshes, the spin–orbit part in its multicollinear form, which we trust less, differed from the projected form's by a median of 21%, and had the other sign for 6."}, "notes": ["The anisotropy is for 0 K, and includes the dipolar energy. We haven't tested the orbital moments against measurements.", "The remaining notes are on the crystal's structure and ground state.", "r²SCAN puts the magnetic metals Cr, Fe and Co too low in energy beside many of their compounds, so one that has been made can seem unstable, most of all where that element is among its competing phases.", "r²SCAN can give a metal moments that are too large, or that the real one lacks, and can choose the wrong order."], "values": {"anisotropy_constant_MJ_per_m3": 0.043, "anisotropy_energy_meV_per_magnetic_atom": 0.013, "easy_axis": "b", "hard_axis": "c", "direction_is_clear_of_the_k_point_error": true, "orbital_moments_μB": {"spins along b": {"Co2": 0.038}, "spins along [210]": {"Co2": 0.036}}}, "structure": {"cell": {"a": 6.623, "c": 3.657}, "sites": [["La", "1a", 0, 0, 0], ["Co", "3j", 0.5347, 0.4653, 0], ["Co", "3k", 0.2081, 0.7919, 0.5], ["Si", "1c", "1/3", "2/3", 0], ["Si", "3k", 0.796, 0.204, 0.5]], "relaxed_in": "r²SCAN", "starting_structure": "a calculated one from the Alexandria database"}, "ground_state": {"method": "r²SCAN", "program": "dft", "energy_above_hull_meV_per_atom": 44, "magnetic_order": "antiferromagnetic"}, "notes_on_the_results": {"notes": ["In the calculated order, spins are parallel out to 2.49 Å, and opposed in all of the Co2–Co2 pairs at 3.66 Å and in 2/3 at 4.14 Å. An element's sites are numbered as they come in the structure. The real crystal's pattern can be another.", "Spin–orbit coupling is added to the collinear state by second variation. In r²SCAN the spin moments within atomic spheres are Co2 ±0.98 and ±0.84 μB.", "The easiest direction is b. Spins along [210] cost 0.0125 meV per magnetic atom more, and along c, the hardest, 0.0441. The barrier between the first two is K = 0.043 MJ/m³, to within about 0.005 from the k-points and how they are summed. The order has less symmetry than the crystal, and this is for the domain whose spins are reversed by the shortest step along [110] and kept by that along b.", "In meV per magnetic atom, the energy along [210] less that along b is made of +0.0115 from spin–orbit coupling in second variation with smearing, +0.0008 from removing the smearing and +0.0003 from the dipolar fields between the atoms (without a sample's shape). Half the change in each element's spin–orbit energy is La +0.0107, Co +0.0016, Si −0.0005. That splits what two elements cause together equally between them, and would add up to the first part if second order were exact.", "Orbital moments are means over a site's atoms, projected on orthogonalised (Löwdin) atomic orbitals, in second variation, and positive where parallel to the atom's spin.", "The dipolar part is summed over the spin density of the run without spin–orbit coupling. It leaves out each atom's field on itself, taking an atom to be all the points that lie nearest to it. With touching spheres as the atoms, it would be +0.0005 meV per magnetic atom, in place of +0.0003.", "In its projected form, r²SCAN sees the spin density only along the direction that is being tested, so a tilt of the spins away from that direction has no exchange field. Symmetry lets the spins cant when they lie along some of these directions. The projected form leaves out the energy of that canting, which can exceed the whole anisotropy, and reverse its sign.", "The finest k-mesh has 1,440 points. The directions' energies are summed on it by tetrahedra, which have no smearing but converge more slowly with the k-mesh. The density, the spin and orbital moments and the elements' shares have a Gaussian smearing of 0.1 eV. The PAW data and the cutoff, of 561 eV, are the defaults of the DFT code."]}, "run_times": {"this_property": ["r²SCAN single point (22 atoms, 180 k-points, spin-polarised): 3.5 min on 8 vCPUs (Intel Xeon).", "NumPy and SciPy, dipolar sum over the spin density: 29 s on 8 vCPUs (Intel Xeon).", "r²SCAN single point with force-theorem magnetic anisotropy, continued from the converged state (22 atoms, 180 k-points, 1,440-point k-mesh for the non-self-consistent bands, spin-polarised): 32 min on 8 vCPUs (Intel Xeon).", "Together these used 4.8 vCPU-hours."]}}